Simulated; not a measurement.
{"formula": "Sr2Ti6O11N2", "space_group": "Cm", "property": "electronic permittivity and Born charges", "method": {"name": "HSE06 perturbation theory, with the ions held, on the structure from r²SCAN", "program": "dft", "known_error": "In our tests of HSE06 on 19 crystals without moments, the electronic permittivity was typically 2% from the measured one, and at worst 35% too low."}, "notes": ["The indices and the reflectance, at normal incidence, hold well below the gap and above the vibrations, and the polarisability is by Clausius and Mossotti's relation. A single permittivity is a mean over directions, and the single index and the reflectance follow from the mean electronic permittivity. The principal indices are listed lowest first, and the birefringence is their spread.", "Tensors have x along a and y in the plane of a and b, and a Born tensor is that of the atom at its site's listed position, with a row for each direction of the field. An element's sites are numbered in the structure's order.", "The structure's stability wasn't tested in HSE06.", "The remaining notes are on the crystal's structure and ground state.", "The gap in r²SCAN is typically 20 to 30% too narrow, by our tests."], "structure": {"cell": {"a": 15.09, "b": 3.804, "c": 9.232, "beta": 97.84}, "sites": [["Sr", "2a", 0, 0, 0], ["Sr", "2a", 0.0973, 0, 0.5472], ["Ti", "2a", 0.306, 0, 0.9872], ["Ti", "2a", 0.3886, 0, 0.3228], ["Ti", "2a", 0.4341, 0, 0.6767], ["Ti", "2a", 0.6653, 0, 0.8557], ["Ti", "2a", 0.7186, 0, 0.2009], ["Ti", "2a", 0.7861, 0, 0.5291], ["O", "2a", 0.254, 0, 0.1914], ["O", "2a", 0.3078, 0, 0.5144], ["O", "2a", 0.3906, 0, 0.8605], ["O", "2a", 0.4324, 0, 0.154], ["O", "2a", 0.4827, 0, 0.468], ["O", "2a", 0.6211, 0, 0.0627], ["O", "2a", 0.6782, 0, 0.3776], ["O", "2a", 0.7126, 0, 0.6633], ["O", "2a", 0.7978, 0, 0.0189], ["O", "2a", 0.8502, 0, 0.3335], ["O", "2a", 0.9074, 0, 0.645], ["N", "2a", 0.1949, 0, 0.8733], ["N", "2a", 0.5496, 0, 0.7603]], "relaxed_in": "r²SCAN", "starting_structure": "a calculated one from the Materials Project"}, "values": {"electronic_permittivity": 5.01, "refractive_index": 2.24, "principal_refractive_indices": [2.156, 2.245, 2.309], "birefringence": 0.153, "reflectance_below_the_gap": 0.146, "electronic_polarisability_Å3_per_formula_unit": 35.8, "electronic_permittivity_tensor": [[5.05, 0, 0.34], [0, 5.04, 0], [0.34, 0, 4.93]], "born_charges_e": [{"site": "Sr1", "mean": 2.76, "tensor": [[3.14, 0, -0.21], [0, 2.74, 0], [-0.1, 0, 2.39]]}, {"site": "Sr2", "mean": 2.7, "tensor": [[3.01, 0, 0.07], [0, 2.73, 0], [-0.11, 0, 2.36]]}, {"site": "Ti1", "mean": 5.2, "tensor": [[5.78, 0, -0.52], [0, 5.32, 0], [0.49, 0, 4.48]]}, {"site": "Ti2", "mean": 4.66, "tensor": [[3.28, 0, 0.79], [0, 4.57, 0], [0.54, 0, 6.14]]}, {"site": "Ti3", "mean": 5.56, "tensor": [[6.48, 0, 0.3], [0, 4.92, 0], [0.35, 0, 5.28]]}, {"site": "Ti4", "mean": 5.92, "tensor": [[5.6, 0, 0.89], [0, 6.99, 0], [0.3, 0, 5.17]]}, {"site": "Ti5", "mean": 4.85, "tensor": [[3.12, 0, 0.91], [0, 4.94, 0], [0.26, 0, 6.49]]}, {"site": "Ti6", "mean": 5.47, "tensor": [[5.26, 0, -0.52], [0, 5.78, 0], [0.32, 0, 5.38]]}, {"site": "O1", "mean": -2.61, "tensor": [[-1.49, 0, -0.08], [0, -4.13, 0], [-0.08, 0, -2.22]]}, {"site": "O2", "mean": -2.91, "tensor": [[-1.93, 0, -0.25], [0, -4.77, 0], [-0.11, 0, -2.03]]}, {"site": "O3", "mean": -2.94, "tensor": [[-4.27, 0, 3.18], [0, -1.41, 0], [1.39, 0, -3.13]]}, {"site": "O4", "mean": -2.45, "tensor": [[-1.99, 0, 0.35], [0, -1.43, 0], [0.62, 0, -3.93]]}, {"site": "O5", "mean": -2.59, "tensor": [[-2.44, 0, -1.37], [0, -1.5, 0], [-1.09, 0, -3.82]]}, {"site": "O6", "mean": -2.57, "tensor": [[-2.46, 0, -1.11], [0, -1.57, 0], [-0.95, 0, -3.67]]}, {"site": "O7", "mean": -2.52, "tensor": [[-1.82, 0, 0.04], [0, -1.29, 0], [0.13, 0, -4.45]]}, {"site": "O8", "mean": -2.84, "tensor": [[-3.45, 0, 2.08], [0, -1.55, 0], [1.88, 0, -3.5]]}, {"site": "O9", "mean": -2.79, "tensor": [[-1.69, 0, -0.03], [0, -4.56, 0], [0.14, 0, -2.11]]}, {"site": "O10", "mean": -2.59, "tensor": [[-1.78, 0, -0.01], [0, -3.88, 0], [-0.14, 0, -2.12]]}, {"site": "O11", "mean": -2.86, "tensor": [[-2.45, 0, -0.89], [0, -4.33, 0], [-0.88, 0, -1.81]]}, {"site": "N1", "mean": -3.79, "tensor": [[-3.12, 0, -1.15], [0, -6.13, 0], [-1.1, 0, -2.13]]}, {"site": "N2", "mean": -3.66, "tensor": [[-6.76, 0, -2.47], [0, -1.45, 0], [-1.85, 0, -2.78]]}]}, "ground_state": {"method": "r²SCAN", "program": "dft", "energy_above_hull_meV_per_atom": 41, "magnetic_order": "none"}, "run_times": {"this_property": ["HSE06 single point (21 atoms, 25 k-points): 55 s on 16 vCPUs (Intel Xeon).", "HSE06 DFPT permittivity and Born charges with their ground state (21 atoms, 25 k-points, further k-points of its own for the field's response): 3.5 min on 16 vCPUs (Intel Xeon).", "Together these used 71 vCPU-minutes."]}}